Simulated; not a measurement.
{"formula": "Y3Bi5O12", "space_group": "I-43m", "property": "electronic permittivity and Born charges", "method": {"name": "HSE06 perturbation theory, with the ions held, on the structure from r²SCAN", "program": "dft", "known_error": "In our tests of HSE06 on 19 crystals without moments, the electronic permittivity was typically 2% from the measured one, and at worst 35% too low."}, "notes": ["The indices and the reflectance, at normal incidence, hold well below the gap and above the vibrations, and the polarisability is by Clausius and Mossotti's relation.", "Tensors have x along a and y in the plane of a and b, and a Born tensor is that of the atom at its site's listed position, with a row for each direction of the field. An element's sites are numbered in the structure's order.", "The structure's stability wasn't tested in HSE06.", "The values leave out spin–orbit coupling.", "The remaining notes are on the crystal's structure and ground state.", "With spin–orbit coupling a gap in r²SCAN is usually too narrow, so it needn't be nearer the real one than the gap without."], "caution": "The crystal's structure or ground state is in some doubt; see the notes after the results.", "structure": {"cell": {"a": 10.988}, "sites": [["Y", "12d", 0.25, 0.5, 0], ["Bi", "8c", 0.2387, 0.2387, 0.2387], ["Bi", "12e", 0.282, 0, 0], ["O", "24g", 0.1052, 0.1052, 0.3976], ["O", "24g", 0.1379, 0.1379, 0.6541]], "relaxed_in": "r²SCAN", "starting_structure": "a guess, made by putting other elements into another crystal's structure, and relaxing or resizing it with learned potentials"}, "values": {"electronic_permittivity": 4.63, "refractive_index": 2.15, "principal_refractive_indices": [2.151, 2.151, 2.151], "birefringence": 0.0, "reflectance_below_the_gap": 0.133, "electronic_polarisability_Å3_per_formula_unit": 43.3, "electronic_permittivity_tensor": [[4.63, 0, 0], [0, 4.63, 0], [0, 0, 4.63]], "born_charges_e": [{"site": "Y", "mean": 3.91, "tensor": [[4.49, 0, 0], [0, 3.62, -0.14], [0, 0.14, 3.62]]}, {"site": "Bi1", "mean": 3.98, "tensor": [[3.98, -0.78, -0.78], [-0.78, 3.98, -0.78], [-0.78, -0.78, 3.98]]}, {"site": "Bi2", "mean": 3.53, "tensor": [[2.03, 0, 0], [0, 4.28, -0.67], [0, -0.67, 4.28]]}, {"site": "O1", "mean": -2.51, "tensor": [[-2.62, -0.14, -0.37], [-0.14, -2.62, -0.37], [-0.33, -0.33, -2.29]]}, {"site": "O2", "mean": -2.54, "tensor": [[-2.88, -1.22, 0.02], [-1.22, -2.88, 0.02], [-0.5, -0.5, -1.85]]}]}, "ground_state": {"method": "r²SCAN", "program": "dft", "energy_above_hull_meV_per_atom": 0, "magnetic_order": "none"}, "notes_on_the_results": {"notes": ["The remaining notes are on the crystal's structure and ground state.", "The ground state's band edges weren't searched for again with spin–orbit coupling, so its gap with that may be too wide.", "Without spin–orbit coupling, a wide gap in r²SCAN of an oxide of Bi is typically within about 10% of the measured edge of absorption."]}, "run_times": {"this_property": ["HSE06 single point (40 atoms, 2×2×2 k-mesh): 27 s on 16 vCPUs (AMD EPYC).", "HSE06 DFPT permittivity and Born charges with their ground state (40 atoms, 2×2×2 k-mesh, further k-points of its own for the field's response): 67 s on 32 vCPUs (AMD EPYC).", "Together these used 43 vCPU-minutes."]}}